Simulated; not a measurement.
{"property": "XPS core-level shifts at a defect", "host": "diamond", "formula": "C", "space_group": "Fd-3m", "defect": "S on a site of C next to a vacancy of C", "symbol": "S_C–v_C(-2)", "charge": -2, "series": ["Core-level shifts of S in diamond", "Core-level shifts of the host's atoms around a guest on a site of C next to a vacancy of C in diamond"], "method": "Every value is calculated by DFT, and not measured, in the plane-wave PAW program VASP 6.6.1. The cell has 216 sites, on a lattice from r²SCAN in our DFT code, with one mean-value k-point, a cutoff of 410 eV and the PAW files C and S_GW. The start is the lowest state of this charge in an earlier search of many sites, shapes and spins, in r²SCAN and HSE06. Its relaxation is in the meta-GGA r²SCAN, as a closed shell. That state's bonds, charges and core levels are used to choose at most three atoms, within 5.5 Å of the defect. On that structure, r²SCAN, the screened hybrid HSE06 and the GGA PBEsol give each one's binding energy as the difference of two total energies (ΔSCF), without and with a whole core hole. Its electron leaves the cell, the valence electrons relax, and the atoms and the other core electrons are held. The hole has no spin, and there is no spin–orbit coupling. Such an energy holds a constant of the PAW file, so only its shift is given, from a reference in the same supercell. Our own code aligns each cell with the perfect one by its far atoms' core levels, and takes out the potential of a charged defect's images, as Kumagai and Oba's point charges (Phys. Rev. B 89, 195205) in the crystal's calculated static permittivity. The warm-ups start from neutral atoms' density, which in a charged cell draws a harmless warning from VASP's mixer (BRMIX).", "definitions": "A positive shift is to a higher binding energy. It's that between two peaks of one sample, with one Fermi level, in the limit of few defects. A defect that moves the Fermi level also moves all the peaks together, which isn't counted. A charged defect's own potential is counted, with no screening by free carriers or by a nearby defect of the other sign. The initial-state part is from the Kohn–Sham core level in the ground state, and the screening part is the rest, which is negative where the electrons screen the hole better than at the reference. The final state is the one that an SCF with a closed shell reached, and there are no satellites, widths or intensities. Few atoms lie beside a dilute defect, so a shift doesn't show that its peak could be seen. A small v is a vacancy.", "lab_check": "This method missed its lab check, whose mark was a mean miss of 25%. On 36 shifts of a host's atom with one or two known bonds changed, r²SCAN's mean miss was 0.63 eV, or 56% of the measured shifts' mean size (59% in HSE06 and 52% in PBEsol). Of the 34 that were measured at 0.3 eV or more, it gave 33 the right sign and 1 almost no shift, but it gave the smaller shift of Si–H in silicon the wrong sign. All are lines of O, C, Si, Ge or As, so no metal's line was checked, and none was measured at a lone defect in a bulk crystal. They are of the same bond at a surface, at an interface or in a film, where its strain, screening and charge differ. Our shift was too large in 13 of the 14 where our defect was charged (mostly O–H), and too small in 15 of the 22 where it was neutral. On 6 shifts between two forms of a guest, mostly in heavily doped or implanted samples, r²SCAN's mean miss was 2.55 eV (89%), with every sign right. Most of that miss is from two shifts in SiO₂ between forms of opposite charge, which it made about 2.5 times too large.", "known_error": "In our tests in r²SCAN, a cell about twice as large moved 35 shifts at 16 charged defects by a mean 0.02 eV (1.5% of their mean size) and at most 0.08, and 12 shifts at 6 neutral ones by a mean 0.04 eV (6%) and at most 0.15, at a deep defect in silicon. A cutoff of 600 eV with harder PAW files for the light elements moved 20 shifts by a mean 0.01 eV (0.7%). Like atoms' core levels in the perfect cells differ by up to 0.04 eV, and mostly by under 0.01, so a shift of under 0.1 eV means little. Searching 61 defects again, with three times the random moves, found a lower state at 7 of their 183 stable charges (4%).", "notes": ["With one k-point, atoms that should be alike beside a deep defect in silicon can differ in their places and shifts, and the most shifted of them is the one given. This host has shown the same error.", "In our tests on a few gas molecules, the frozen core of this PAW file for S made S 2p shifts about 6% larger than all-electron ΔSCF's in PySCF."], "lines": [{"line": "S 2p", "atom": "S1", "which": "the defect's own S", "neighbours_in_r²SCAN": "6 C at 2.00 Å", "against": "the line of S_C(+2) in the same crystal", "shift_eV": {"r²SCAN": -7.92, "HSE06": -7.95, "PBEsol": -7.75}, "agreement_between_methods": "The three methods agree on the sign. They span 0.20 eV, or 3% of their mean size.", "parts_in_r²SCAN_eV": {"initial_state": -7.71, "screening": -0.21}, "alignment_and_images_included_in_r²SCAN_eV": -2.59, "reference_sites_in_r²SCAN": [{"neighbours": "4 C at 1.70 Å"}]}, {"line": "C 1s", "atom": "C5", "which": "the C whose bonds the defect changes most, or one of several such, which is on or near a site of its own, 2.0 Å from the nearest part of the defect", "neighbours_in_r²SCAN": "3 C at 1.51 to 1.52 Å and 1 S at 2.00 Å", "against": "the line of C in the perfect crystal", "shift_eV": {"r²SCAN": -3.42, "HSE06": -3.52, "PBEsol": -3.33}, "agreement_between_methods": "The three methods agree on the sign. They span 0.19 eV, or 6% of their mean size.", "parts_in_r²SCAN_eV": {"initial_state": -2.9, "screening": -0.52}, "alignment_and_images_included_in_r²SCAN_eV": -1.19, "reference_sites_in_r²SCAN": [{"neighbours": "4 C at 1.54 Å"}]}], "structure_in_r²SCAN": {"shape": "One S lies about midway between a 4-fold site of C and a 4-fold site of C, both empty, with 6 C at 2.00 Å.", "largest_force_eV_per_Å": 0.01, "triplet_above_the_closed_shell_at_this_structure_and_k_point_eV": 1.63, "nearest_and_most_shifted_atoms": {"columns": "atom, x, y and z (Å from the defect's middle), and initial-state shift (eV; C 1s and S 2p) from its own site in the perfect crystal, or for one of the defect's own atoms from its reference", "rows": ["S1 0.000 0.000 0.000 -7.71", "C2 -1.366 1.366 0.521 -2.87", "C3 -1.367 -0.523 -1.365 -2.90", "C4 0.523 1.368 -1.365 -2.89", "C5 1.368 0.523 1.366 -2.90", "C6 1.367 -1.367 -0.521 -2.87", "C7 -0.523 -1.368 1.366 -2.90", "C8 -0.454 2.242 1.358 -1.67", "C9 -2.242 0.454 1.359 -1.67", "C10 -0.455 -1.359 -2.241 -1.67", "C11 1.359 0.455 -2.242 -1.67", "C12 0.455 -2.242 -1.358 -1.68", "C13 0.456 1.358 2.242 -1.67", "C14 2.243 -0.454 -1.358 -1.68", "C15 -1.358 -0.456 2.242 -1.67", "C16 -2.242 -1.359 -0.455 -1.68", "C17 1.360 2.243 -0.455 -1.68", "C18 -1.359 -2.243 0.455 -1.68"]}, "references": {"S_C(+2)": "One S lies on a 4-fold site of C, with 4 C at 1.70 Å."}, "primitive_cell_Å": ["0.0000 1.7799 -1.7799", "-1.7799 -1.7799 0.0000", "0.0000 1.7799 1.7799"], "supercell_matrix": [[-3, 0, 3], [-3, 0, -3], [-3, -6, -3]], "nearest_image_Å": 10.7}, "run_times": ["r²SCAN relaxation in VASP, with core levels and a triplet's single point, 2 runs (215 to 216 atoms): 247 to 302 s each on 16 vCPUs (AMD EPYC, Intel Xeon).", "r²SCAN relaxation of the perfect cell in VASP, with core levels and Bader charges (216 atoms): 156 s on 16 vCPUs (AMD EPYC).", "r²SCAN single point in VASP, and its Bader charges in critic2 (216 atoms): 141 s on 16 vCPUs (AMD EPYC).", "r²SCAN single points without a core hole and with each, in VASP, from a semilocal warm-up, 3 runs (215 to 216 atoms): 184 to 273 s each on 16 vCPUs (AMD EPYC).", "HSE06 single point without a core hole, in VASP, from a semilocal warm-up, 3 runs (215 to 216 atoms): 378 to 2,153 s each on 16 vCPUs (AMD EPYC, Intel Xeon).", "HSE06 single point with a core hole, in VASP, from a semilocal warm-up, 4 runs (215 to 216 atoms): 237 to 379 s each on 16 vCPUs (AMD EPYC, Intel Xeon).", "PBEsol single points without a core hole and with each, in VASP, from a semilocal warm-up, 3 runs (215 to 216 atoms): 126 to 201 s each on 16 vCPUs (AMD EPYC).", "PBEsol single point without a core hole, in VASP, from a semilocal warm-up (216 atoms): 80 s on 16 vCPUs (AMD EPYC)."]}